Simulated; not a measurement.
{"formula": "SnH2F4", "space_group": "Cc", "property": "band gap", "method": {"name": "HSE06, without phonons or spin–orbit coupling, but for the values that name the coupling", "program": "dft"}, "notes": ["HSE06's band edges were sought on its k-mesh, at points where the ground state's bands lie at or near their edges, and where its own levels pointed to a narrower gap. So a place that symmetry doesn't fix is usually taken from those bands, and is only rough.", "The change that spin–orbit coupling makes to the gap is from HSE06 made self-consistent with it.", "Coordinates of k are in the reciprocal axes of the conventional cell."], "caution": "The crystal's structure or ground state is in some doubt; see the notes after the results.", "values": {"band_gap_eV": 5.71, "gap_type": "indirect", "valence_top_at": "near k = (0.42, 0, −0.22)", "conduction_bottom_at": "zone-boundary point k = (0.5, 0.5, 0)", "least_direct_gap_eV": 5.78, "least_direct_gap_at": "near k = (0.47, 0.28, −0.18)", "band_gap_with_spin_orbit_eV": 5.67, "least_direct_gap_with_spin_orbit_eV": 5.71}, "structure": {"cell": {"a": 5.197, "b": 10.201, "c": 7.037, "beta": 102.17}, "sites": [["Sn", "4a", 0, 0.1407, 0], ["H", "4a", 0.0185, 0.4541, 0.6941], ["H", "4a", 0.4179, 0.2586, 0.8759], ["F", "4a", -0.0275, 0.2778, 0.2142], ["F", "4a", 0.2078, 0.4597, 0.6721], ["F", "4a", 0.2811, -0.0547, 0.7248], ["F", "4a", 0.3714, 0.2766, 0.0083]], "relaxed_in": "r²SCAN+rVV10", "starting_structure": "a calculated one from the Alexandria database"}, "ground_state": {"method": "r²SCAN+rVV10", "program": "dft", "energy_above_hull_meV_per_atom": 44, "band_gap_eV": 4.86, "band_gap_with_spin_orbit_eV": 4.82, "magnetic_order": "none"}, "notes_on_the_results": {"notes": ["The remaining notes are on the crystal's structure and ground state.", "The crystal's relaxation moved far from the starting structure.", "Started from a learned potential's guess instead, DFT relaxes the crystal into another form, with space group Cc and 12.37 Å³ per atom, which is 24 meV per atom lower, and which the energy above the hull doesn't count."], "on_the_method": {"known_error": "In our tests on ten ionic halides to which it gave 4 to 6 eV, HSE06 was 1.1 to 2.6 eV narrower than the measured band gap."}}, "run_times": {"this_property": ["HSE06 single point with band energies, 2 runs (14 atoms): 18 s (30 k-points, bands at 9 k-points) and 21 s (24 k-points, bands at 2 k-points) on 16 vCPUs (Intel Xeon).", "HSE06+SOC single point with band energies (14 atoms, 24 k-points, bands at 2 k-points): 2.0 min on 16 vCPUs (Intel Xeon).", "Together these used 43 vCPU-minutes."]}}